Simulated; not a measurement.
{"material": "amorphous SiO₂/largely crystalline HfO₂ with an oxide layer of 75% Tl and 25% Sc", "family": "dipole layers between amorphous silica and largely crystalline hafnia", "design": {"dopant": "Sc", "codopant": "Tl", "share": 75}, "added_cations_1e14_per_cm2": {"Sc": 1.81, "Tl": 5.44}, "method": "Learned potentials made this structure. NEP89 quenched the two films, and PET-MAD relaxed them, and then, with every mass set to 25 u, melted the middle of the stack at 5000 K, held it at 3200 K for 4.5 ps, cooled it to 1400 K in 9 ps and then to 100 K, and relaxed it. r²SCAN at 500 eV (PAW, Γ point, dipole correction) then relaxed it for up to 12 steps, towards 0.12 eV/Å. Atoms tagged 0 stayed where the potentials put them, and those tagged 2 moved as one body. The undoped stacks' and crystalline oxides' values were calculated beforehand in the DFT code, with the same PAW files. A threshold shift is the vacuum step of a blank, which is the same stack with a layer of HfO₂, less this stack's.", "check_against_measurements": "This method missed its check: for six elements, differences between mean shifts were 0.32 V off, where 0.25 was allowed and predicting no change gives 0.44. That supports a large change's direction, and not its size. The other quantities are unchecked. Measured with Sc alone, in other stacks: −0.05 V for a whole film of its oxide, with fixed charge taken out (Adachi et al., ECS Transactions 11(4), 157, 2007). No measured shift was compared for Tl.", "limits": "There is no silicon channel, gate metal or fixed charge, and the layer was put at the interface by hand. The potentials have no explicit long-range electrostatics. PET-MAD's energies favour large dipoles more than r²SCAN's do, so it probably exaggerates differences between layers. The slab's free faces can set its gap. The melt's height is fixed by an assumed volume for each oxide, which the added thickness mostly repeats.", "note": "This is one small glass. Its step scatters from glass to glass by 0.6 to 1.2 V, depending on the layer, so only the mean of many is a prediction. A state's shares are as the DFT code divides it among the atoms, and another division would give other shares.", "zero_of_the_shifts": "The blank only adds HfO₂ to HfO₂, which should shift nothing, yet its vacuum step lies 0.26 ± 0.05 V from that of the stack with no layer, for an unknown cause. So the zero of these shifts is unsure by about that much, and those from the blank were mostly more negative than the measured ones.", "threshold_shift_of_all_cells_V": {"mean": -1.043, "standard_error": 0.072, "cells": 125, "mean_from_the_stack_with_no_layer": -0.776}, "r2SCAN": {"vacuum_step_hafnia_less_silica_eV": -0.841, "slab_gap_eV": 3.631, "highest_filled_state_shares": {"O": 0.67, "Si": 0.01, "Hf": 0.03, "Tl": 0.27, "Sc": 0.02}, "lowest_empty_state_shares": {"O": 0.31, "Si": 0.01, "Hf": 0.04, "Tl": 0.65, "Sc": 0.0}, "threshold_shift_V": -0.803, "largest_force_left_eV_per_angstrom": 0.1, "dopants": {"Sc": {"effective_coordination_number": 4.82, "oxygen_bond_angstrom": 2.036, "share_of_its_oxygens_on_Si": 0.4, "share_of_its_oxygens_on_Hf": 0.7}, "Tl": {"effective_coordination_number": 3.37, "oxygen_bond_angstrom": 2.665, "share_of_its_oxygens_on_Si": 0.58, "share_of_its_oxygens_on_Hf": 0.53}}, "Si_O_Si_bridges": 43, "oxygens_on_one_Si": 10, "O_O_bonds": 0}, "structure_from_the_learned_potentials": {"cell_angstrom": [10.5, 10.5, 29.0], "elements": "O O O O O O Si Si Si O O O Si O Si Si Si Si O O O O O Si O O O Si O O Si O O O Si O O O Si O O Si O O O O O Si Si O Si O O O O O Si O O Si O Si O Si Si Si O O Si O O O O Hf Hf O Hf Hf O O Hf O O O Hf O O O O O O O Hf O Hf O O O O O Hf Hf O O O Hf Hf Hf O Hf O Hf O O O Hf O Hf O O O O O Hf O O O O O Hf O O Hf O Hf O O O Hf O O Hf Hf O Tl Tl O O Tl O O Tl O Sc Tl Sc Tl O", "tags": "11001100000011010001100001110101101101101100000100001011100001010101011112222112122221212122212121222122211211112112121221211112221211111111221211111111111111", "positions_angstrom": [[0.409, 5.597, 12.555], [2.894, 4.63, 10.083], [2.245, 6.961, 6.058], [9.739, 0.756, 5.271], [0.448, 0.995, 11.872], [6.489, 10.048, 10.529], [4.377, 3.445, 6.839], [8.325, 4.834, 6.619], [2.793, 5.748, 6.986], [3.972, 4.904, 6.207], [1.731, 2.239, 8.909], [9.006, 8.667, 5.599], [3.704, 1.173, 11.751], [4.172, 0.471, 10.336], [6.05, 4.673, 8.847], [7.56, 0.184, 11.592], [5.438, 9.182, 6.675], [8.047, 7.608, 6.396], [8.058, 1.578, 7.042], [2.764, 2.444, 11.377], [3.525, 7.1, 10.964], [2.16, 9.079, 7.808], [0.265, 2.458, 6.848], [9.608, 6.411, 8.63], [4.755, 3.789, 8.399], [7.032, 3.908, 9.887], [0.798, 0.731, 14.588], [10.476, 10.044, 11.243], [3.973, 8.956, 6.0], [8.772, 4.165, 11.866], [6.451, 1.424, 6.919], [7.622, 1.797, 11.361], [0.711, 3.606, 17.844], [10.213, 9.863, 7.478], [10.109, 4.94, 11.334], [0.514, 3.788, 10.614], [1.187, 9.284, 5.401], [5.375, 5.884, 9.68], [5.759, 2.785, 13.577], [9.506, 5.06, 7.732], [9.563, 6.019, 10.199], [9.146, 5.672, 19.045], [5.422, 9.258, 8.318], [1.712, 4.614, 7.458], [3.032, 2.526, 6.725], [6.487, 8.022, 6.269], [5.645, 2.652, 6.207], [3.698, 6.031, 9.805], [9.346, 2.083, 6.182], [3.34, 6.514, 8.298], [2.411, 8.58, 6.272], [6.914, 4.845, 7.466], [7.297, 10.15, 13.068], [8.411, 7.38, 8.005], [0.7, 9.532, 9.918], [8.912, 9.981, 11.015], [1.99, 3.272, 10.218], [0.404, 7.352, 8.401], [8.251, 6.157, 5.682], [1.647, 2.975, 7.48], [6.047, 0.08, 6.116], [1.221, 0.222, 13.136], [5.942, 1.275, 8.452], [7.43, 3.409, 11.376], [10.173, 9.781, 5.857], [5.45, 0.023, 9.385], [8.738, 3.546, 5.698], [4.841, 3.455, 14.762], [0.667, 8.96, 8.422], [4.92, 1.659, 12.703], [0.603, 9.249, 12.573], [2.813, 0.219, 12.746], [7.722, 5.936, 18.365], [2.072, 4.406, 22.197], [9.069, 4.399, 22.203], [0.32, 0.264, 21.905], [0.325, 6.989, 23.298], [3.812, 7.701, 19.591], [4.371, 9.637, 19.282], [7.323, 5.515, 21.918], [0.198, 10.183, 16.328], [7.323, 0.266, 21.912], [5.574, 5.845, 23.729], [0.304, 2.986, 21.714], [3.821, 1.736, 23.298], [6.714, 1.005, 18.784], [2.07, 0.596, 23.715], [2.025, 6.734, 19.498], [5.569, 3.034, 23.682], [3.687, 4.137, 17.839], [2.08, 8.289, 23.661], [3.839, 8.238, 21.71], [0.316, 1.737, 23.297], [4.129, 1.614, 18.154], [3.83, 6.991, 23.297], [3.523, 9.967, 16.709], [9.076, 8.286, 23.675], [1.651, 8.765, 17.831], [2.076, 5.849, 23.721], [2.064, 3.036, 23.664], [5.575, 9.651, 22.193], [1.874, 5.218, 18.067], [9.072, 0.591, 23.723], [3.825, 0.266, 21.903], [5.58, 8.287, 23.673], [7.299, 2.831, 19.36], [8.471, 10.339, 18.526], [5.575, 4.4, 22.206], [1.997, 6.144, 16.293], [2.592, 0.058, 18.572], [2.192, 1.595, 19.89], [3.706, 3.013, 19.61], [5.567, 0.591, 23.721], [9.308, 9.522, 20.119], [9.224, 6.856, 20.164], [7.319, 1.737, 23.305], [10.432, 6.119, 18.161], [9.071, 9.65, 22.196], [1.902, 9.373, 20.124], [9.078, 5.844, 23.727], [3.829, 2.987, 21.717], [6.948, 8.989, 18.586], [3.827, 5.513, 21.913], [5.448, 10.132, 17.533], [7.089, 2.162, 14.243], [9.102, 1.705, 19.287], [5.583, 3.682, 20.049], [9.063, 3.034, 23.681], [7.317, 2.984, 21.72], [2.073, 9.655, 22.19], [6.303, 9.164, 15.981], [0.322, 5.512, 21.912], [2.706, 8.082, 16.325], [2.04, 4.141, 20.027], [0.313, 8.115, 19.453], [0.821, 0.858, 17.831], [8.773, 0.392, 16.325], [5.413, 6.76, 20.064], [0.443, 2.55, 19.454], [6.798, 3.429, 17.494], [0.319, 8.236, 21.712], [7.328, 6.991, 23.304], [5.064, 2.92, 16.712], [7.329, 8.235, 21.715], [9.969, 6.738, 15.563], [5.922, 7.491, 11.785], [5.733, 1.142, 16.184], [9.728, 8.911, 17.715], [8.825, 3.162, 15.741], [9.128, 4.202, 19.821], [4.148, 7.401, 17.6], [1.608, 3.935, 14.115], [1.015, 8.653, 15.313], [7.134, 0.192, 14.984], [6.275, 6.667, 16.304], [7.195, 7.406, 19.767], [2.271, 7.195, 12.972], [6.244, 3.85, 12.42]]}, "structure_after_r2SCAN": {"cell_angstrom": [10.5, 10.5, 29.0], "elements": "O O O O O O Si Si Si O O O Si O Si Si Si Si O O O O O Si O O O Si O O Si O O O Si O O O Si O O Si O O O O O Si Si O Si O O O O O Si O O Si O Si O Si Si Si O O Si O O O O Hf Hf O Hf Hf O O Hf O O O Hf O O O O O O O Hf O Hf O O O O O Hf Hf O O O Hf Hf Hf O Hf O Hf O O O Hf O Hf O O O O O Hf O O O O O Hf O O Hf O Hf O O O Hf O O Hf Hf O Tl Tl O O Tl O O Tl O Sc Tl Sc Tl O", "tags": "11001100000011010001100001110101101101101100000100001011100001010101011112222112122221212122212121222122211211112112121221211112221211111111221211111111111111", "positions_angstrom": [[0.387, 5.601, 12.534], [2.889, 4.625, 10.096], [2.245, 6.961, 6.058], [9.739, 0.756, 5.271], [0.35, 0.949, 11.883], [6.397, 10.076, 10.522], [4.377, 3.445, 6.839], [8.325, 4.834, 6.619], [2.793, 5.748, 6.986], [3.972, 4.904, 6.207], [1.731, 2.239, 8.909], [9.006, 8.667, 5.599], [3.608, 1.077, 11.637], [4.038, 0.406, 10.201], [6.05, 4.673, 8.847], [7.578, 0.158, 11.472], [5.438, 9.182, 6.675], [8.047, 7.608, 6.396], [8.058, 1.578, 7.042], [2.716, 2.402, 11.354], [3.504, 7.115, 10.935], [2.16, 9.079, 7.808], [0.265, 2.458, 6.848], [9.608, 6.411, 8.63], [4.755, 3.789, 8.399], [7.043, 3.893, 9.86], [0.725, 0.436, 14.561], [10.424, 10.034, 11.157], [3.973, 8.956, 6.0], [8.745, 4.161, 11.859], [6.451, 1.424, 6.919], [7.668, 1.773, 11.312], [0.354, 3.081, 17.477], [10.213, 9.863, 7.478], [10.085, 4.933, 11.324], [0.494, 3.791, 10.594], [1.187, 9.284, 5.401], [5.369, 5.872, 9.687], [5.645, 2.623, 13.425], [9.506, 5.06, 7.732], [9.545, 6.018, 10.192], [8.749, 5.205, 18.617], [5.422, 9.258, 8.318], [1.712, 4.614, 7.458], [3.032, 2.526, 6.725], [6.487, 8.022, 6.269], [5.645, 2.652, 6.207], [3.696, 6.025, 9.802], [9.346, 2.083, 6.182], [3.34, 6.514, 8.298], [2.411, 8.58, 6.272], [6.914, 4.845, 7.466], [7.412, 10.004, 12.908], [8.411, 7.38, 8.005], [0.758, 9.584, 9.88], [8.889, 9.986, 10.768], [1.971, 3.274, 10.213], [0.404, 7.352, 8.401], [8.251, 6.157, 5.682], [1.647, 2.975, 7.48], [6.047, 0.08, 6.116], [1.149, 0.09, 13.075], [5.942, 1.275, 8.452], [7.427, 3.375, 11.345], [10.173, 9.781, 5.857], [5.392, 0.026, 9.352], [8.738, 3.546, 5.698], [4.593, 3.233, 14.519], [0.667, 8.96, 8.422], [4.917, 1.485, 12.485], [0.53, 9.157, 12.432], [2.734, 0.134, 12.652], [7.34, 5.534, 17.935], [1.684, 3.912, 21.813], [8.681, 3.906, 21.819], [-0.068, -0.23, 21.521], [-0.062, 6.495, 22.914], [3.455, 7.252, 19.213], [4.007, 9.196, 18.941], [6.935, 5.021, 21.534], [-0.133, 9.719, 16.08], [6.935, -0.228, 21.528], [5.187, 5.352, 23.345], [-0.083, 2.492, 21.33], [3.434, 1.242, 22.914], [6.326, 0.554, 18.372], [1.682, 0.102, 23.331], [1.665, 6.277, 19.058], [5.181, 2.54, 23.299], [3.31, 3.703, 17.479], [1.692, 7.795, 23.277], [3.451, 7.744, 21.326], [-0.071, 1.244, 22.913], [3.748, 1.174, 17.81], [3.442, 6.497, 22.914], [3.118, 9.54, 16.354], [8.688, 7.793, 23.291], [1.231, 8.375, 17.443], [1.688, 5.356, 23.337], [1.676, 2.542, 23.28], [5.188, 9.157, 21.81], [1.47, 4.726, 17.709], [8.684, 0.097, 23.339], [3.437, -0.228, 21.519], [5.192, 7.794, 23.289], [6.937, 2.349, 19.042], [8.082, 9.88, 18.172], [5.187, 3.906, 21.822], [1.69, 5.677, 15.929], [2.239, -0.385, 18.26], [1.842, 1.128, 19.584], [3.319, 2.561, 19.244], [5.179, 0.097, 23.337], [8.911, 9.016, 19.745], [8.862, 6.362, 19.759], [6.932, 1.243, 22.921], [10.043, 5.609, 17.725], [8.683, 9.156, 21.812], [1.544, 8.863, 19.751], [8.69, 5.35, 23.343], [3.442, 2.493, 21.333], [6.55, 8.538, 18.213], [3.439, 5.019, 21.529], [5.055, 9.697, 17.148], [6.913, 1.976, 14.158], [8.7, 1.21, 19.026], [5.194, 3.214, 19.675], [8.675, 2.54, 23.297], [6.93, 2.49, 21.336], [1.686, 9.161, 21.806], [6.025, 8.829, 15.6], [-0.066, 5.018, 21.528], [2.324, 7.64, 15.973], [1.639, 3.674, 19.645], [-0.078, 7.643, 19.065], [0.386, 0.373, 17.656], [8.48, 0.024, 16.081], [5.046, 6.304, 19.673], [0.065, 2.022, 19.099], [6.491, 2.989, 17.182], [-0.068, 7.743, 21.328], [6.94, 6.497, 22.921], [4.755, 2.532, 16.424], [6.941, 7.742, 21.331], [9.543, 6.352, 14.998], [5.94, 7.528, 11.822], [5.294, 0.746, 15.808], [9.31, 8.418, 17.356], [8.688, 2.916, 15.603], [8.706, 3.739, 19.399], [3.836, 7.074, 17.201], [1.618, 3.732, 14.137], [0.585, 8.2, 14.983], [6.884, -0.047, 14.769], [5.959, 6.326, 15.899], [6.831, 6.96, 19.373], [2.248, 7.117, 12.876], [6.198, 3.749, 12.36]]}, "run_times": ["melt and quench of 2 cells with the learned potential PET-MAD, 64 runs (158 atoms): 2,250 to 5,019 s each on 4 vCPUs (AMD EPYC, Intel Xeon).", "r²SCAN relaxation, 125 runs (158 atoms): 89 to 966 s each on 16 vCPUs (AMD EPYC, Intel Xeon).", "HSE06 single point, 4 runs (158 atoms): 521 to 695 s each on 16 vCPUs (AMD EPYC, Intel Xeon)."]}